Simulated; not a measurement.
{"formula": "Sc5ZrIn4", "space_group": "P4/mmm", "property": "relaxed structure and formation energy", "method": {"name": "r²SCAN", "program": "dft", "known_error": "On alloys and other crystals with few anions or none in our tests, it missed measured formation enthalpies by 0.05 eV per atom and volumes by 1.5% on average. Its competing phases and elements may have used any of our builds. Put on one zero, their energies agreed within 0.13 meV per atom in nine of ten, but about one magnetic run in fifty ended in another state."}, "notes": ["A learned potential took the relaxation's first steps, and DFT finished it. No distortion of lower symmetry was looked for, except any that an order of spins or orbitals brings, so the crystal may be unstable against one.", "The hull is built from a list of measured and predicted phases of these elements, in the same method. Most of those were relaxed by a learned potential and then loosely by DFT, which in a few left the potential's cell as it was.", "In our tests the cohesive energies of 22 transition metals missed by 0.4 eV per atom on average, and a compound carries its elements' errors in proportion.", "The states at the Fermi level are averaged over about 0.1 eV.", "A label such as Sc1 counts that element's sites, in the structure's order.", "The formation energy is relative to hcp Sc (ferromagnetic in r²SCAN, unlike the real metal; the moments lower that metal by about 40 meV per Sc atom), ω-Zr (lower in r²SCAN than its usual form) and tetragonal In.", "Our list of phases has no other structure of this formula, so none was compared.", "r²SCAN can give a metal moments that are too large, or that the real one lacks, and can choose the wrong order."], "caution": "Some of these results are doubtful; see the notes after them.", "values": {"formation_energy_eV_per_atom": -0.444, "energy_above_hull_meV_per_atom": 49, "cohesive_energy_eV_per_atom": 3.99, "band_gap_eV": 0.0, "states_at_fermi_level_per_eV_per_atom": 0.62, "unenhanced_sommerfeld_coefficient_mJ_per_K2_per_mol_of_atoms": 1.47, "density_g_per_cm3": 5.69, "volume_Å3_per_atom": 22.63, "magnetic_order": "ferrimagnetic", "kind_of_order_is_decided_in_this_method": false, "net_moment_μB_per_formula_unit": 0.37, "dimensions_of_bonding": 3, "is_polar": false, "nearest_neighbours_Å": {"Sc–In": 3.12, "Zr–Zr": 3.2}, "neighbours": {"Sc1": "8 In at 3.15 Å and 4 Sc at 3.20 Å [cuboctahedron]", "Sc2": "8 In (4 at 3.12 and 4 at 3.16 Å) and 4 Sc at 3.20 Å [cuboctahedron]", "Sc3": "4 In at 3.18 Å, 4 Sc at 3.20 Å and 4 Zr at 3.22 Å [cuboctahedron]", "Zr": "4 Zr at 3.20 Å and 8 Sc at 3.22 Å [cuboctahedron]", "In1": "8 Sc (4 at 3.15 and 4 at 3.16 Å) and 4 In at 3.20 Å [cuboctahedron]", "In2": "8 Sc (4 at 3.12 and 4 at 3.18 Å) and 4 In at 3.20 Å [cuboctahedron]"}, "lowest_mixture_of_other_formulas": [{"formula": "Sc5ZrIn3", "space_group": "P6_3/mcm", "share_of_atoms": 0.514, "formation_energy_eV_per_atom": -0.462, "structure_is_from": "Alexandria"}, {"formula": "ScIn", "space_group": "P4/mmm", "share_of_atoms": 0.429, "formation_energy_eV_per_atom": -0.556, "structure_is_from": "the Materials Project"}, {"formula": "Zr3In", "space_group": "Pm-3m", "share_of_atoms": 0.057, "formation_energy_eV_per_atom": -0.298, "structure_is_from": "the Materials Project"}], "energy_above_that_mixture_meV_per_atom": 49}, "structure": {"cell": {"a": 3.195, "c": 22.164}, "sites": [["Sc", "1a", 0, 0, 0], ["Sc", "2g", 0, 0, 0.1986], ["Sc", "2g", 0, 0, 0.3965], ["Zr", "1d", 0.5, 0.5, 0.5], ["In", "2h", 0.5, 0.5, 0.0988], ["In", "2h", 0.5, 0.5, 0.2955]], "relaxed_in": "r²SCAN", "before_relaxation": {"source": "a calculated one from the Alexandria database", "space_group": "P4/mmm", "cell": {"a": 3.245, "c": 21.583}, "sites": [["Sc", "1a", 0, 0, 0], ["Sc", "2g", 0, 0, 0.1989], ["Sc", "2g", 0, 0, 0.398], ["Zr", "1d", 0.5, 0.5, 0.5], ["In", "2h", 0.5, 0.5, 0.0992], ["In", "2h", 0.5, 0.5, 0.2971]]}}, "notes_on_the_results": {"notes": ["The magnetic order is undecided, since the lowest states are too close to rank with confidence."]}, "run_times": {"relaxation_and_ground_state": ["The learned potential PET-MAD, first guess at the structure, which DFT may not use (10 atoms): 17 s on 4 vCPUs (AMD EPYC).", "r²SCAN single point, 9 runs (10 atoms): from 11 s (196 k-points, light settings) to 41 s (196 k-points, spin-polarised, light settings) on 4 vCPUs (AMD EPYC), summing to 3.4 min.", "r²SCAN single point, 10 runs (spin-polarised): from 13 s (10 atoms, 484 k-points) to 75 s (40 atoms, 64 k-points, light settings) on 16 vCPUs (AMD EPYC), summing to 4.0 min.", "r²SCAN relaxation (10 atoms, 162 k-points, spin-polarised, 6 steps): 19 s on 16 vCPUs (AMD EPYC).", "r²SCAN single point, 4 runs (20 atoms, spin-polarised, light settings): from 18 s (98 k-points) to 33 s (121 k-points) on 16 vCPUs (AMD EPYC), summing to 1.7 min.", "r²SCAN single point with band energies (10 atoms, 484 k-points, bands at 120 k-points, spin-polarised): 23 s on 16 vCPUs (AMD EPYC).", "Together these used 1.9 vCPU-hours."]}}